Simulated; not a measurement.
{"formula": "Sm2Be2GeO7", "space_group": "P-42_1m", "property": "band gap under pressure", "method": {"name": "r²SCAN, from cells of slightly less and more volume with the shape and atoms relaxed, at 0 K", "program": "our DFT code", "known_error": "In our tests of r²SCAN on nine mostly stiff crystals without moments, the gap's dE/d ln V was on average 1.0 eV from the measured one and its dE/dP 7 meV per GPa, though a soft crystal's error per GPa can be many times that; none of those tests used our PAW files with 4f in the core."}, "notes": ["The remaining notes are on the crystal's structure and ground state.", "Sm is calculated as trivalent, with its 4f electrons held in the core, so their moment and levels are left out. Its PAW file is pslibrary's, regenerated with an added f projector that was set by agreement with VASP.", "Sm's empty 4f level may really lie below the conduction band, and narrow the gap.", "The gap in r²SCAN is usually too narrow, unless a real 4f level lies inside it."], "caution": "Some of these results are doubtful; see the notes after them.", "values": {"gap_slope_with_pressure_meV_per_GPa": null, "gap_slope_with_log_volume_eV": null, "least_direct_gap_slope_with_log_volume_eV": null, "hydrostatic_bulk_modulus_GPa": 163}, "structure": {"cell": {"a": 7.504, "c": 4.849}, "sites": [["Sm", "4e", 0.1589, 0.6589, 0.4955], ["Be", "4e", 0.3659, 0.8659, 0.0434], ["Ge", "2a", 0, 0, 0], ["O", "2c", 0, 0.5, 0.8239], ["O", "4e", 0.358, 0.858, 0.7183], ["O", "8f", 0.0789, 0.1724, 0.7911]], "relaxed_in": "r²SCAN", "starting_structure": "a measured one from the Crystallography Open Database"}, "ground_state": {"method": "r²SCAN", "program": "our DFT code", "energy_above_hull_meV_per_atom": 0, "band_gap_eV": 5.26, "magnetic_order_without_4f_moments": "none"}, "notes_on_the_results": {"notes": ["With 2% less and more volume (steps of 0.02 in ln V), and the shape and atoms relaxed, the pressure changes by +3.40 and −3.13 GPa, which is a bulk modulus of 163 GPa. Each 1% of volume changes a by 0.31% and c by 0.38%.", "The r²SCAN gap changes by +87 meV when squeezed and by −107 meV when stretched. Those make no single slope. The squeezed side alone gives a dE/d ln V of −4.36 eV and the stretched side −5.36, and neither counts as a result.", "The least direct gap changes by +59 meV when squeezed and by −101 meV when stretched. Those make no single slope. The squeezed side alone gives a dE/d ln V of −2.96 eV and the stretched side −5.04, and neither counts as a result."]}, "run_times": {"this_property": ["Our DFT code, r²SCAN relaxation in a fixed cell, 5 runs (24 atoms, 144 k-points): from 14 s (1 step) to 31 s (4 steps) on 16 vCPUs (AMD EPYC), summing to 1.8 min.", "Our DFT code, r²SCAN single point with band energies, 3 runs (24 atoms, 45 k-points): from 12 s to 13 s (both of those: bands at 33 k-points) on 16 vCPUs (AMD EPYC), summing to 38 s.", "Together these used 39 vCPU-minutes."]}}